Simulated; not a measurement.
{"material": "amorphous Ta₉₅Hf₅ oxide", "family": "amorphous high-κ oxides", "design": {"base": "Ta", "second": "Hf", "second_percent": 5, "third": null, "third_percent": 0, "fourth": null, "fourth_percent": 0, "nitrogen": 0}, "nominal_atomic_percent": {"Hf": 1.44, "O": 71.22, "Ta": 27.34}, "method": "One cell of this glass, which learned potentials quenched from the melt and DFT then relaxed. One cell's values scatter about the glass's. Springs kept the hot anions from pairing. So fast a quench leaves more disorder than a real glass has, and the composition may really crystallise or unmix. VASP then calculated the cells in r²SCAN+rVV10 at one k-point, without spin. A cell counts as relaxed if no force is over 0.15 eV/Å. A learned potential proposes how the ions follow a strain or a field, and directions in which it slides are pinned. That can leave one cell's modulus a fifth too high. The moduli are Voigt's averages, an upper bound. Neighbours are counted within 1.32 times the cation's usual distance to its three nearest anions, and their means are over the cations. The mean bond length averages each kind of bond's median. The formation energy is from the elements' crystals and molecules, whose runs had their own cutoff and k-meshes, with no correction. The electrons' responses are plain r²SCAN's. The spectrum is of independent electrons on a finer mesh, with the empty bands raised by HSE06's shift. Tauc's line is fitted where α is 30,000 to 200,000 per cm, and no gap is given where it ends well below the cells' lowest transitions. The index is at 633 nm, from ε∞ in a finite field, with that spectrum's dispersion.", "check_against_measurements": {"summary": "Against measurements on dense films and bulk glasses of oxides and oxynitrides, this method's mean error, and its root-mean-square error in a change, were: density 1% low and 5% (45 cases); Young's modulus 18% low and 21% (29 cases); index 1% high and 3% (34 cases); dielectric constant κ 3% low and 37% (76 cases); Tauc gap 13% low and 23% (31 cases, and 1 with no value). Over amorphous materials of all sorts, they were 1% high and 2% for 50 bond lengths, and 1% high and 13% for 53 coordination numbers. No formation energy or thermal conductivity was compared.", "properties": {"density": {"bar": "met", "least_change_taken_as_resolved": "12%"}, "Young's modulus": {"bar": "missed, with an error in a change of 21% (23% among films), against a bar of 11% and 64% for predicting no change", "least_change_taken_as_resolved": "26%"}, "refractive index": {"bar": "missed, with an error in a change of 4.1% among films, against a bar of 3.5% and 19% for predicting no change", "least_change_taken_as_resolved": "7%"}, "dielectric constant κ": {"bar": "missed, with an error in a change of 37% (45% among films), against a bar of 15% and 90% for predicting no change", "least_change_taken_as_resolved": "57%"}, "Tauc gap": {"bar": "missed, with an error in a change of 23%, against a bar of 9% and 39% for predicting no change", "least_change_taken_as_resolved": "26%"}, "mean bond length": {"bar": "missed, with an error in a change of 2.7% among films, against a bar of 2% and 22% for predicting no change", "least_change_taken_as_resolved": "4%"}, "mean coordination number": {"bar": "missed, with an error in a change of 13% (15% among films), against a bar of 10% and 69% for predicting no change", "least_change_taken_as_resolved": "17%"}}}, "atoms_in_the_cell": {"Hf": 2, "O": 69, "Ta": 26}, "density_g_per_cm3": 7.764, "youngs_modulus_gpa": 117.467, "mean_coordination": 5.786, "mean_bond_length_angstrom": 1.978, "formation_energy_ev_per_atom": -3.068, "static_dielectric_constant": 21.678, "refractive_index": 2.127, "tauc_gap_ev": 4.709, "bulk_modulus_gpa": 82.927, "shear_modulus_gpa": 46.469, "electronic_dielectric_constant": 4.337, "hse06_gap_between_levels_at_gamma_ev": 4.365, "failures": [], "structure_from_the_learned_potential": {"cubic_cell_side_angstrom": 11.054, "positions_angstrom": {"Hf": [[2.601, 0.668, 8.521], [1.014, 2.111, 10.808]], "O": [[8.001, 0.342, 1.563], [4.935, 10.195, 4.934], [3.692, 7.983, 6.291], [10.999, 8.603, 5.128], [2.79, 1.197, 3.978], [4.65, 2.682, 0.777], [2.102, 2.221, 1.402], [4.05, 5.541, 1.307], [2.454, 9.286, 4.221], [3.799, 7.276, 8.929], [3.81, 6.899, 3.324], [6.002, 7.36, 4.887], [10.643, 3.608, 10.567], [0.772, 9.893, 7.841], [7.761, 7.306, 9.532], [5.953, 8.815, 7.64], [8.762, 3.01, 1.41], [8.523, 1.286, 10.115], [9.745, 8.456, 7.848], [6.082, 6.343, 0.17], [3.536, 10.501, 7.064], [1.917, 3.642, 4.898], [2.665, 4.69, 7.656], [6.717, 3.578, 10.351], [5.047, 9.007, 2.708], [0.277, 1.408, 8.833], [9.073, 7.107, 4.035], [0.447, 11.041, 5.246], [10.383, 7.149, 10.318], [4.194, 5.377, 5.383], [1.253, 5.985, 4.17], [7.285, 6.512, 6.974], [8.743, 5.182, 10.66], [6.895, 7.279, 2.2], [8.888, 3.231, 8.492], [3.985, 8.325, 0.524], [2.306, 1.491, 6.56], [5.054, 1.973, 5.737], [10.623, 1.176, 0.829], [8.292, 8.974, 5.936], [2.388, 2.648, 9.342], [3.999, 0.025, 1.36], [1.621, 9.983, 1.828], [7.709, 9.896, 8.962], [4.275, 4.556, 9.846], [10.159, 10.542, 3.034], [3.79, 3.64, 3.118], [5.543, 1.174, 2.892], [8.307, 2.028, 3.724], [9.343, 0.25, 6.995], [9.434, 6.326, 1.554], [0.198, 7.937, 2.618], [1.91, 0.296, 10.461], [0.492, 5.175, 1.805], [5.496, 4.303, 7.368], [6.287, 10.335, 0.25], [8.355, 8.77, 0.561], [1.438, 5.508, 10.387], [10.759, 2.594, 6.272], [3.677, 10.034, 9.446], [7.375, 9.776, 3.369], [1.603, 8.64, 10.439], [7.013, 4.486, 4.774], [6.578, 4.34, 2.008], [11.023, 2.011, 3.48], [10.077, 9.978, 10.206], [1.049, 7.17, 8.167], [4.406, 1.641, 8.426], [9.574, 4.6, 3.655]], "Ta": [[9.591, 1.175, 2.346], [7.637, 8.223, 4.338], [7.795, 8.185, 7.94], [4.182, 8.88, 7.955], [9.934, 1.86, 7.757], [3.73, 1.866, 2.228], [2.956, 5.005, 4.078], [6.122, 10.632, 2.113], [1.029, 1.964, 5.006], [10.703, 5.453, 0.139], [6.057, 5.461, 6.0], [4.015, 3.469, 8.382], [0.648, 9.518, 3.463], [4.95, 7.22, 1.663], [8.169, 10.504, 10.634], [2.32, 6.105, 8.854], [10.508, 9.797, 6.468], [0.057, 8.668, 9.408], [2.794, 9.879, 0.351], [8.506, 3.214, 10.448], [7.954, 6.984, 0.467], [4.106, 8.522, 4.518], [3.913, 0.689, 5.527], [10.666, 6.191, 3.241], [7.991, 3.745, 3.185], [5.351, 4.384, 0.497]]}}, "structure_relaxed_by_dft": {"cubic_cell_side_angstrom": 10.966, "positions_angstrom": {"Hf": [[2.432, 0.547, 8.479], [1.082, 2.193, 10.718]], "O": [[7.931, 0.421, 1.394], [4.92, 10.24, 4.924], [3.623, 7.891, 6.229], [10.916, 8.481, 5.075], [2.798, 1.204, 4.026], [4.543, 2.689, 0.747], [2.068, 2.25, 1.466], [3.95, 5.499, 1.242], [2.441, 9.271, 4.214], [3.966, 7.064, 8.867], [3.777, 6.85, 3.333], [5.949, 7.355, 4.871], [10.541, 3.574, 10.461], [0.803, 9.801, 7.789], [7.663, 7.254, 9.445], [5.882, 8.738, 7.542], [8.693, 2.987, 1.341], [8.62, 1.287, 9.766], [9.714, 8.319, 7.784], [6.006, 6.306, 0.141], [3.472, 10.391, 7.004], [1.861, 3.61, 4.911], [2.681, 4.517, 7.484], [6.601, 3.466, 10.182], [5.029, 8.946, 2.719], [0.292, 1.347, 8.799], [8.979, 7.097, 3.965], [0.384, 10.931, 5.155], [10.304, 7.012, 10.129], [4.178, 5.354, 5.435], [1.229, 5.974, 4.231], [7.346, 6.49, 6.858], [8.642, 5.145, 10.577], [6.85, 7.238, 2.191], [8.826, 3.354, 8.385], [3.98, 8.277, 0.533], [2.16, 1.404, 6.557], [4.624, 2.295, 6.123], [10.569, 1.189, 0.761], [8.277, 8.959, 5.853], [2.372, 2.595, 9.174], [4.017, 0.039, 1.414], [1.626, 10.016, 1.89], [7.665, 9.839, 8.863], [4.179, 4.465, 9.593], [10.013, 10.453, 2.95], [3.784, 3.655, 3.162], [5.564, 1.281, 2.86], [8.217, 1.999, 3.64], [9.245, 0.201, 6.97], [9.391, 6.302, 1.516], [0.234, 7.889, 2.561], [1.915, 0.336, 10.465], [0.535, 5.145, 1.822], [5.624, 4.297, 7.407], [6.242, 10.23, 0.189], [8.336, 8.714, 0.539], [1.486, 5.334, 10.318], [10.565, 2.486, 6.303], [3.48, 9.812, 9.371], [7.346, 9.781, 3.269], [1.5, 8.547, 10.617], [6.898, 4.409, 4.704], [6.488, 4.322, 1.883], [10.928, 2.025, 3.433], [10.036, 9.859, 10.067], [1.312, 7.107, 8.24], [4.344, 1.432, 8.534], [9.438, 4.597, 3.572]], "Ta": [[9.542, 1.216, 2.289], [7.55, 8.212, 4.245], [7.743, 8.147, 7.857], [4.11, 8.698, 7.9], [9.739, 1.77, 7.876], [3.713, 1.902, 2.271], [2.921, 5.0, 4.136], [6.07, 10.613, 2.029], [0.909, 1.972, 5.046], [10.654, 5.394, 0.138], [6.056, 5.417, 5.992], [4.062, 3.208, 8.065], [0.614, 9.487, 3.441], [4.898, 7.148, 1.661], [8.201, 10.43, 10.537], [2.51, 5.829, 8.82], [10.38, 9.668, 6.408], [0.17, 8.525, 9.316], [2.77, 9.819, 0.392], [8.413, 3.229, 10.301], [7.889, 6.928, 0.445], [4.092, 8.523, 4.482], [3.839, 0.742, 5.596], [10.588, 6.171, 3.229], [7.856, 3.721, 3.1], [5.224, 4.371, 0.331]]}}, "run_times": ["melt and quench on the learned potential PET-MAD-S 1.6 (with VASP's single points, to correct its pressure), 6 runs (97 to 101 atoms): 2,884 to 8,196 s each on 4 vCPUs (AMD EPYC, Intel Xeon).", "r²SCAN+rVV10 relaxation in VASP, 6 runs (97 to 101 atoms): 329 to 1,320 s each on 16 vCPUs (AMD EPYC, Intel Xeon).", "r²SCAN response to a field in VASP, 4 runs (97 to 101 atoms): 1,518 to 3,167 s each on 16 vCPUs (AMD EPYC).", "r²SCAN+rVV10 force constants in VASP, 4 runs (97 to 101 atoms): 563 to 844 s each on 16 vCPUs (AMD EPYC).", "r²SCAN+rVV10 elastic constants in VASP, 6 runs (97 to 101 atoms): 601 to 1,693 s each on 16 vCPUs (AMD EPYC).", "HSE06 levels in VASP, 4 runs (97 to 101 atoms): 226 to 315 s each on 16 vCPUs (AMD EPYC).", "r²SCAN optical spectrum in VASP, 4 runs (97 to 101 atoms): 556 to 889 s each on 16 vCPUs (AMD EPYC)."]}